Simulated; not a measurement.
{"compound": "C8H18Cl2N2Sb2", "formula": "C8H18Cl2N2Sb2", "g_per_mol": 456.7, "smiles": "CC(C)(C)N1[Sb](Cl)N(C(C)(C)C)[Sb]1Cl", "crystal": "The start is a measured structure (at 173 K, Eisler and Chivers, 2006, doi:10.1021/ic061660t; COD 4350618). As it's used here, it's in P2_1/c and is made of molecules, with 12 C8H18Cl2N2Sb2 in a primitive cell.", "method": "Plane-wave PAW DFT in VASP 6.6.1, at 520 eV, without spin–orbit coupling. rev-vdW-DF2 relaxed the crystal, with its cell and in its starting symmetry unless a mode at Γ proved clearly unstable, and the free molecule. r²SCAN-D4, r²SCAN+rVV10 and, in all but the dearest crystals, PBE0-D4 are single points on those structures. The compound is taken to stay this crystal and to evaporate whole: melting, other crystal forms, the loss of a ligand and decomposition weren't calculated, so a value doesn't show that it can be sublimed. Each molecule is in a cube that keeps it over 9 Å from its images, with a dipole correction. The crystal's k-mesh is 3×1×1 for its energies, in a primitive cell of 5.9×14.2×51.5 Å, and repeats over at least 21 Å for its relaxation. PBE0's exact exchange is cut off at 7 Å in both phases. No larger or smaller molecule was tried in the vapour. Its vibrations weren't calculated, so it has no vapour pressure, and the crystal's stability is untested.", "known_errors": ["In a check against measurements, rev-vdW-DF2 met our marks for enthalpies and temperatures, but missed our mark for changes between like compounds. They're mostly halides, carbonyls, cyclopentadienyls and β-diketonates, with no amide or alkoxide. Some vibrations, single points and gases' shapes were redone after its first scores.", "On 69 measured crystals the enthalpy's mean error was 13% in rev-vdW-DF2, 13% in r²SCAN-D4, 19% in r²SCAN+rVV10 and 11% in PBE0-D4, with biases of +8%, +3%, +17% and +3%. Part of that is the measurements', as two of one compound differ by 13% on average, in the 39 that have several. In rev-vdW-DF2 the change between 92 like pairs was off by 14 kJ/mol (81% of its mean size), with the right sign in 40 of the 53 changes of 10 kJ/mol or more.", "On 29, the kelvins at which a measured pressure is reached were off by 8%, 12%, 8% and 12%, in that order of methods, and the pressures by a mean 1.0, 1.6, 1.0 and 1.7 powers of ten. For the 16 metal-organics, hypothetical packings included, log10 of the calculated pressure over the measured one averaged +1.2, +1.9, +0.1 and +2.4, and 9 M(acac)3's entropies of sublimation were 12 to 20% too high, which r²SCAN+rVV10's high enthalpies offset.", "Hypothetical packings were off by 24% in 25 enthalpies and 15% in 6 temperatures, in rev-vdW-DF2. The worst temperature, ZrBr4's, was off by -44%.", "A second DFT program, our DFT code, repeated 44 early crystals' static energies on the same structures. It differed by a mean 1.5% in r²SCAN+rVV10, but was always lower in rev-vdW-DF2: by 4 to 7% for compounds with carbon, and by up to 18% for halides.", "In small crystals, 680 eV (six tested) or finer grids (five) moved the static energies by 0.6% at most. Another 3 Å on the least vacuum and the mesh's least repeat (eleven) moved them by up to 0.3%, or 2% in SbI3. A larger cell for the vibrations moved six crystals' entropies by up to 1.6%, and their lowest optical modes by up to 7%, but in 39 whose first cell had forces of over 0.04 eV/Å it moved the entropy by up to 6%, and in 17 of those a low mode by 10 to 58%. ", "For a random 30 early molecules of over 35 atoms, a longer search of the gas's shapes, from another seed, gained at most 0.6 kJ/mol (0.3% of the static energy). "], "spin": {"net_unpaired_electrons": "0", "about": "No other spin of the crystal's own molecule was calculated."}, "sublimation": [{"change": "C8H18Cl2N2Sb2, crystal → C8H18Cl2N2Sb2, gas", "static_energy_kJ_per_mol": {"rev-vdW-DF2": 126.0, "r²SCAN-D4": 111.0, "r²SCAN+rVV10": 124.5, "PBE0-D4": 114.2, "range": "15.0 kJ/mol, 13% of their mean size"}, "enthalpy_at_298_K_kJ_per_mol_guessed_as_2RT_less": {"rev-vdW-DF2": 121.0, "r²SCAN-D4": 106.0, "r²SCAN+rVV10": 119.5, "PBE0-D4": 109.2, "range": "15.0 kJ/mol, 13% of their mean size"}}], "parts_of_the_first_static_energy_kJ_per_mol": {"parting_the_rigid_molecules_in_rev-vdW-DF2": 137.8, "their_relaxing_in_the_gas_in_rev-vdW-DF2": -11.8, "the_D4_term_of_r²SCAN-D4": 64.9, "the_D4_term_of_PBE0-D4": 111.6}, "in_rev-vdW-DF2": {"mean_bonds_Å": {"measured": {"Sb–Cl": 2.445, "Sb–N": 2.016}, "relaxed_crystal": {"Sb–N": 2.048}, "gas": {"Sb–Cl": 2.441, "Sb–N": 2.048}}, "crystal": {"density_g_per_cm3": 2.116, "short_contacts_between_molecules_Å": {"Sb···Sb": 4.19, "C···H": 2.62}, "space_group": "P2_1/c", "hall_symbol": "-P 2ybc", "cell_Å_and_degrees": [5.875, 14.209, 51.668, 90.0, 94.534, 90.0], "fractional_sites": "Sb 0.0704 0.6901 0.1407; Sb 0.0542 0.4712 0.1276; Sb 0.2871 0.8957 0.9826; Sb 0.3130 0.7843 0.9295; Sb 0.5945 0.1016 0.2205; Sb 0.5632 0.9736 0.1700; Cl 0.6629 0.7469 0.1352; Cl 0.6402 0.4316 0.1167; Cl 0.8664 0.8837 0.9893; Cl 0.9072 0.7343 0.9186; Cl 0.1838 0.1306 0.2298; Cl 0.1439 0.9482 0.1596; N 0.0195 0.5626 0.1578; N 0.0665 0.5997 0.1099; N 0.2647 0.9179 0.9434; N 0.3203 0.7622 0.9687; N 0.5445 0.1119 0.1812; N 0.5610 0.9632 0.2097; C 0.6923 0.5497 0.1848; C 0.0666 0.6170 0.2029; C 0.0358 0.4450 0.1924; C 0.8378 0.6259 0.0685; C 0.2183 0.5468 0.0694; C 0.1940 0.7189 0.0801; C 0.9538 0.5438 0.1842; C 0.0795 0.6224 0.0822; C 0.3048 0.0900 0.9416; C 0.2695 0.9938 0.9010; C 0.9304 0.0117 0.9271; C 0.4818 0.6931 0.0095; C 0.1230 0.6273 0.9869; C 0.4963 0.6070 0.9673; C 0.1923 0.0027 0.9286; C 0.3547 0.6734 0.9830; C 0.5057 0.2828 0.1796; C 0.8247 0.2033 0.1584; C 0.4184 0.1855 0.1398; C 0.5384 0.8922 0.2524; C 0.5296 0.7925 0.2123; C 0.8939 0.8725 0.2289; C 0.5749 0.1951 0.1649; C 0.6322 0.8810 0.2257; H 0.6310 0.6204 0.1791; H 0.6420 0.5344 0.2045; H 0.6080 0.4990 0.1711; H 0.0168 0.6059 0.2228; H 0.0108 0.6890 0.1972; H 0.2540 0.6137 0.2029; H 0.9588 0.3912 0.1790; H 0.9856 0.4279 0.2120; H 0.2229 0.4401 0.1926; H 0.7315 0.6776 0.0779; H 0.7551 0.5566 0.0695; H 0.8449 0.6455 0.0480; H 0.2264 0.5623 0.0486; H 0.3926 0.5426 0.0788; H 0.1375 0.4768 0.0708; H 0.0948 0.7737 0.0894; H 0.1998 0.7395 0.0596; H 0.3689 0.7185 0.0895; H 0.4922 0.0828 0.9431; H 0.2475 0.1004 0.9612; H 0.2588 0.1538 0.9302; H 0.4566 0.9858 0.9016; H 0.2201 0.0568 0.8895; H 0.1868 0.9328 0.8909; H 0.8714 0.0711 0.9146; H 0.8714 0.0224 0.9466; H 0.8509 0.9466 0.9191; H 0.3818 0.7407 0.0212; H 0.6488 0.7259 0.0073; H 0.5083 0.6274 0.0207; H 0.0303 0.6128 0.9680; H 0.0168 0.6745 0.9979; H 0.1465 0.5603 0.9976; H 0.4033 0.5891 0.9485; H 0.5307 0.5403 0.9778; H 0.6601 0.6397 0.9634; H 0.6216 0.2944 0.1973; H 0.3300 0.2755 0.1854; H 0.5153 0.3456 0.1673; H 0.8774 0.1391 0.1484; H 0.9388 0.2108 0.1763; H 0.8487 0.2640 0.1455; H 0.4607 0.1219 0.1289; H 0.4376 0.2467 0.1271; H 0.2389 0.1801 0.1442; H 0.6049 0.9570 0.2621; H 0.5932 0.8326 0.2650; H 0.3506 0.8960 0.2505; H 0.5938 0.7828 0.1929; H 0.3422 0.7978 0.2099; H 0.5779 0.7294 0.2239; H 0.9643 0.8664 0.2098; H 0.9468 0.8104 0.2408; H 0.9697 0.9362 0.2383"}, "gas": {"C8H18Cl2N2Sb2": {"search": "The learned potential OrbMol-v2 relaxed 16 shaken starts, with any groups turned, and no other isomer tried. DFT relaxed the shape that it has in the crystal's start, and the potential's lowest. They ended within 0.3 kJ/mol.", "dipole_D": 4.88, "structure_Å": "Sb 1.248 0.414 0.992; Sb -1.183 -1.055 -0.446; Cl 1.565 2.501 -0.233; Cl -1.862 0.430 -2.260; N -0.795 0.279 1.059; N 0.858 -0.903 -0.528; C -2.093 2.383 1.105; C -1.106 1.412 3.204; C -3.021 0.255 2.072; C 1.900 -0.473 -2.729; C 1.247 -2.797 -2.026; C 3.161 -1.640 -0.894; C -1.744 1.079 1.847; C 1.781 -1.442 -1.538; H -1.187 2.980 0.928; H -2.805 2.986 1.692; H -2.543 2.160 0.126; H -0.842 0.493 3.750; H -1.799 2.001 3.824; H -0.195 2.020 3.071; H -2.793 -0.687 2.596; H -3.509 0.017 1.111; H -3.748 0.823 2.671; H 2.273 0.506 -2.394; H 0.916 -0.314 -3.196; H 2.591 -0.873 -3.489; H 1.924 -3.234 -2.775; H 1.147 -3.505 -1.188; H 0.262 -2.679 -2.510; H 3.576 -0.677 -0.550; H 3.873 -2.056 -1.623; H 3.099 -2.326 -0.034"}}}, "run_times": ["r²SCAN single point on a molecule, to choose its spin, in VASP (32 atoms): 44 s on 16 vCPUs (AMD EPYC).", "rev-vdW-DF2 relaxation of a crystal and its cell in VASP, 2 runs (384 atoms): 4,695 to 11,010 s each on 32 vCPUs (AMD EPYC).", "single points on a crystal, up to r²SCAN+rVV10, in VASP (384 atoms): 5,292 s on 32 vCPUs (AMD EPYC).", "single points on a crystal, up to PBE0, in VASP (384 atoms): 41,959 s on 32 vCPUs (AMD EPYC).", "rev-vdW-DF2 single point on a molecule in its crystal's shape, in VASP, 3 runs (32 atoms): 97 to 152 s each on 16 vCPUs (AMD EPYC, Intel Xeon).", "a search of a molecule's shapes, with the learned potential OrbMol-v2 (32 atoms): 49 s on 8 vCPUs (AMD EPYC).", "rev-vdW-DF2 relaxation of a molecule in VASP, 2 runs (32 atoms): 439 to 663 s each on 16 vCPUs (AMD EPYC).", "single points on a molecule, up to r²SCAN+rVV10, in VASP (32 atoms): 208 s on 16 vCPUs (AMD EPYC).", "single points on a molecule, up to PBE0, in VASP (32 atoms): 244 s on 16 vCPUs (AMD EPYC)."]}